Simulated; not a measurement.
{"formula": "TlAsO4", "space_group": "Cmcm", "property": "refractive index and optical absorption", "method": {"name": "r²SCAN by independent particles, moved to HSE06's gap, without excitons, local fields, phonons or spin–orbit coupling", "program": "dft", "known_error": "In our tests on 54 crystals with direct gaps over 1.2 eV, it missed the refractive index measured below the gap by 3% on average, while Abbe numbers were about a quarter too high, and absorption near the edge was often only half the measured."}, "notes": ["If p, d or f levels of Tl form a band edge, spin–orbit coupling mixes them, which can brighten a weak or forbidden transition, though not one that parity forbids, and can shrink the spread between polarisations.", "The onsets share the error of HSE06's gap. In our tests on 150 semiconductors to which it gave 1 to 4 eV, HSE06 missed the measured gap by 0.3 eV on average, and was up to about 1 eV too narrow in ionic ones.", "The remaining notes are on the crystal's structure and ground state.", "The gap in r²SCAN is typically 20 to 30% too narrow, by our tests."], "structure": {"cell": {"a": 5.707, "b": 8.176, "c": 7.25}, "sites": [["Tl", "4a", 0, 0, 0], ["As", "4c", 0, 0.359, 0.25], ["O", "8f", 0, 0.2591, 0.0478], ["O", "8g", 0.2454, 0.4792, 0.25]], "relaxed_in": "r²SCAN", "starting_structure": "a calculated one from the Open Quantum Materials Database"}, "values": {"refractive_index_at_long_wavelengths": 1.96, "electronic_permittivity": 3.85, "refractive_index_at_589_nm": 2.03, "refractive_index_at_589_nm_by_polarisation": {"along a": 1.99, "along b": 2.06, "along c": 2.05}, "birefringence_at_long_wavelengths": 0.077, "birefringence_at_589_nm": 0.068, "abbe_number": null, "onset_of_direct_absorption_at_1_per_μm_eV": 3.13, "onset_above_band_gap_eV": 1.04, "onset_of_direct_absorption_at_10_per_μm_eV": 4.04, "direct_absorption_at_589_nm_per_μm": 0, "efficiency_of_an_ideal_solar_cell_0.5_μm_thick_by_direct_absorption_percent": 6.1}, "ground_state": {"method": "r²SCAN", "program": "dft", "energy_above_hull_meV_per_atom": 0, "magnetic_order": "none"}, "notes_on_the_results": {"notes": ["Every transition is moved up by 1.11 eV, which makes the least direct gap 2.43 eV, as in HSE06. The band gap in HSE06 is 2.09 eV, and without phonons nothing is absorbed between the two.", "The transition across r²SCAN's least direct gap, at Γ, is weak: its Kane energy 2|p|²/m is 0.28 eV, as a mean over polarisations (0.83 along a, 0.00 along b and 0.00 along c). The first transition at that point whose mean Kane energy is 1 eV or more lies 1.05 eV higher.", "Direct absorption that is under 1 per μm, but can still matter in a thick piece, begins at the least direct gap of 2.43 eV.", "Some polarisation reaches 1 per μm at 2.48 eV, and at 3.47 eV all of them do, a spread of 0.99 eV. By axis, it is first reached at 2.48 eV along a, 3.47 eV along b and 3.37 eV along c.", "Up to 9 eV, the mean ε₂, smoothed by 0.1 eV, has peaks of 3.5 at 5.4 eV and 3.3 at 8.0 eV.", "The mean index rises by 0.0685 from 656 to 486 nm, for an Abbe number of 15.1, which doesn't count, since the crystal absorbs at or near those wavelengths.", "Sunlight (AM1.5G) offers 12.7 mA/cm² above the band gap of 2.09 eV, of which a film 500 nm thick on a mirror, with no reflection at its front, absorbs 3.7 by direct transitions. With only the radiative loss of a perfect absorber with that gap, a film's efficiency would be 6.1%. With so indirect a gap a real film also absorbs with a phonon's help, as silicon does, and could be far more efficient."]}, "run_times": {"this_property": ["HSE06 single point with band energies (12 atoms, 108 k-points, bands at 3 k-points): 44 s on 16 vCPUs (Intel Xeon).", "r²SCAN single point with independent-particle optics (12 atoms, 96 k-points, 48-point k-mesh for the optics, 89 bands, k·p interpolation between the k-points): 27 s on 4 vCPUs (AMD EPYC).", "r²SCAN single point with independent-particle optics (12 atoms, 96 k-points, 1 k-point for the optics, 16 empty bands): 8 s on 4 vCPUs (AMD EPYC).", "Together these used 14 vCPU-minutes."]}}